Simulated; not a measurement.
{"formula": "SrCaGaAl", "space_group": "Amm2", "property": "electric field gradients and quadrupole couplings", "method": {"name": "r²SCAN", "program": "dft", "known_error": "In our tests on 74 crystals, 83 quadrupole couplings of various elements lay typically 10% from the measured ones, and within 25% four times in five, though small ones can be far off."}, "notes": ["The gradients are for atoms at rest. Vzz is the tensor's principal value of largest size. A coupling is the size of eQVzz/h, for the isotope's tabulated quadrupole moment Q (Stone, IAEA, INDC(NDS)-0833, 2021)."], "caution": "Some of these results are doubtful; see the notes after them.", "structure": {"cell": {"a": 4.388, "b": 4.672, "c": 11.759}, "sites": [["Sr", "2a", 0, 0, 0], ["Ca", "2b", 0.5, 0, 0.2821], ["Ga", "2b", 0.5, 0, 0.5898], ["Al", "2a", 0, 0, 0.7054]], "relaxed_in": "r²SCAN", "starting_structure": "a calculated one from the Alexandria database"}, "values": {"sites": {"Sr": {"Vzz_1e21_V_per_m2": -1.3, "asymmetry": 0.98, "isotope": "87Sr", "quadrupole_coupling_size_MHz": 9.56, "highest_NQR_line_MHz": 1.46}, "Ca": {"Vzz_1e21_V_per_m2": 0.3, "asymmetry": 0.56, "isotope": "43Ca", "quadrupole_coupling_size_MHz": 0.291, "highest_NQR_line_MHz": 0.06}, "Ga": {"Vzz_1e21_V_per_m2": -5.15, "asymmetry": 0.19, "isotope": "69Ga", "quadrupole_coupling_size_MHz": 21.3, "highest_NQR_line_MHz": 10.7}, "Al": {"Vzz_1e21_V_per_m2": -1.33, "asymmetry": 0.82, "Vzz_axis": "along a", "isotope": "27Al", "quadrupole_coupling_size_MHz": 4.72, "highest_NQR_line_MHz": 1.29}}}, "ground_state": {"method": "r²SCAN", "program": "dft", "energy_above_hull_meV_per_atom": 41, "magnetic_order": "none"}, "notes_on_the_results": {"notes": ["By Löwdin's projections, Al's p orbital along the axis of Vzz holds 0.76 electrons, and the two across it 0.85 each on average. These counts move charge from anions to cations, so they compare only between sites with like neighbours, and to about 0.03 electron. In our tests an imbalance of under 0.2 electron followed the gradient poorly.", "At Sr, Ca and Ga, a coarser mesh of k-points may change the gradient by up to a quarter, or by 0.04 × 10²¹ V/m² where it is small.", "Where the asymmetry is near 1, Vzz's sign and axis say little."]}, "run_times": {"this_property": ["r²SCAN single point with electric field gradients, 2 runs (4 atoms): 16 s (3,234 k-points) and 36 s (8,400 k-points) on 16 vCPUs (AMD EPYC).", "r²SCAN single point (4 atoms, 1,760 k-points): 43 s on 4 vCPUs (AMD EPYC).", "Together these used 17 vCPU-minutes."]}}